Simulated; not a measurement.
{"formula": "TlMnCl3", "space_group": "Pm-3m", "property": "the elastic constants, and the bulk, shear and Young's moduli", "method": {"name": "small strains, starting from the crystal as relaxed in PBE+U (U = 3.9 eV on Mn)", "program": "our DFT code", "run_in": "PBE+U", "as_run": ["Our DFT code strained the relaxed crystal, in PBE+U."], "in_general": "The cell is strained slightly along each independent direction, its atoms are relaxed, and the elastic constants are read from the stresses, in the ground state's own method and magnetic order. The moduli are Hill's means for a dense polycrystal at 0 K. They say how a perfect crystal gives at first, and nothing of when it yields or breaks. Our DFT code, VASP or ABINIT gives the forces and stresses, and our own scripts fit the constants to them. Outside our DFT code they also relax the atoms, and they correct VASP's stress for its cutoff."}, "notes": ["Our DFT code strained the relaxed crystal, in PBE+U."], "values": {"bulk_modulus_in_GPa": 32, "shear_modulus_in_GPa": 15, "Young's_modulus_in_GPa": 40}, "structure": {"cell": {"a": 5.105}, "sites": [["Tl", "1a", 0, 0, 0], ["Mn", "1b", 0.5, 0.5, 0.5], ["Cl", "3c", 0, 0.5, 0.5]], "relaxed_in": "PBE+U (U = 3.9 eV on Mn)", "starting_structure": "a calculated one from the Materials Project"}, "notes_on_the_results": {"notes": ["Elastic constants in GPa (atoms relaxed under strains of about 1%): C₁₁ = 55.8, C₁₂ = 20.7, C₄₄ = 14.0.", "A polycrystal, by Hill's mean: bulk modulus 32.4 GPa, shear modulus 15.3 GPa, Young's modulus 39.7 GPa, Poisson's ratio 0.30."]}, "run_times": {"this_calculation": ["Our DFT code, PBE+U relaxation in a fixed cell for the elastic constants, 3 runs (10 atoms, 4×4×4 k-mesh, spin-polarised, 1 step): 7 to 10 s each on 4 vCPUs (AMD EPYC), summing to 27 s."]}}